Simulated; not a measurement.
{"formula": "In4Br7", "space_group": "R-3m", "property": "effective masses", "method": {"name": "r²SCAN+rVV10 without spin–orbit coupling or phonons, as the bare bands' conductivity masses, averaged over each edge's carriers at 300 K", "program": "The DFT code and BoltzTraP2 26.3.1", "known_error": "We have no test on bands as narrow as its holes', whose masses depend strongly on the functional, and whose real carriers often hop as small polarons, while in our tests the electrons' masses of 12 semiconductors were 8% off HSE06's."}, "notes": ["A carrier's mass is the harmonic mean over directions.", "The distance to the next band is the least at one k-point, among the states within 0.1 eV of the edge.", "Spin–orbit coupling on its heavy atoms can change the masses markedly.", "Coordinates of k are in the reciprocal axes of the conventional cell.", "The remaining notes are on the crystal's structure and ground state.", "A real form can lie above another if it is made at high pressure or temperature. DFT can also misrank two forms, as r²SCAN puts rutile above anatase, and hcp Co above bcc.", "The gap of a halide in r²SCAN+rVV10 is typically 25 to 35% too narrow, by our tests."], "structure": {"cell": {"a": 7.524, "c": 46.01}, "sites": [["In", "3a", 0, 0, 0], ["In", "3b", 0, 0, 0.5], ["In", "6c", 0, 0, 0.0839], ["In", "6c", 0, 0, 0.2091], ["In", "6c", 0, 0, 0.3514], ["Br", "6c", 0, 0, 0.1544], ["Br", "18h", 0.1532, 0.8468, 0.4386], ["Br", "18h", 0.168, 0.832, 0.9664]], "relaxed_in": "r²SCAN+rVV10", "starting_structure": "a measured one from the Crystallography Open Database"}, "values": {"electron_mass_mₑ": 0.57, "electron_masses_by_direction_mₑ": {"in the ab plane": 0.41, "along c": 2.9}, "electron_density_of_states_mass_mₑ": 0.65, "effective_density_of_conduction_states_at_300_K_per_cm3": 1.3e+19, "conduction_bottom_at": "zone-boundary point k = (0, 0, 1.5)", "distance_to_the_next_conduction_band_eV": 0.05, "hole_mass_mₑ": 3.7, "hole_masses_by_direction_mₑ": {"in the ab plane": 3.7, "along c": 3.7}, "hole_density_of_states_mass_mₑ": 7.0, "effective_density_of_valence_states_at_300_K_per_cm3": 4.6e+20, "valence_top_at": "near k = (0, 0.35, 0.51)", "distance_to_the_next_valence_band_eV": 0.08}, "ground_state": {"method": "r²SCAN+rVV10", "program": "dft", "energy_above_hull_meV_per_atom": 35, "magnetic_order": "none"}, "notes_on_the_results": {"notes": ["The remaining notes are on the crystal's structure and ground state.", "Another structure of this formula, one from the Materials Project in space group C2/c, lies 7 meV per atom below the crystal."]}, "run_times": {"this_property": ["r²SCAN+rVV10 single point with band energies, 6 runs (22 atoms, 16 k-points): from 8 s (bands at 14 k-points) to 63 s (bands at 320 k-points) on 16 vCPUs (AMD EPYC), summing to 3.6 min.", "r²SCAN+rVV10 single point with band energies (22 atoms, 16 k-points, bands at 1 k-point): 8 s on 4 vCPUs (AMD EPYC).", "BoltzTraP2, band interpolation and Boltzmann transport (22 atoms, 7 bands, 360 irreducible k-points): 6 s on 4 vCPUs (AMD EPYC).", "Together these used 58 vCPU-minutes."]}}